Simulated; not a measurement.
{"formula": "Te", "space_group": "P3_121", "property": "a dopant's or impurity's charge states, levels and formation energy", "of": {"defect": "interstitial Fe"}, "series": ["Guests between the atoms in Te (P3_121)", "Fe between the atoms in different crystals"], "results": {"r²SCAN+rVV10": {"method": {"name": "r²SCAN+rVV10 supercell at one k-point, searched from several starting structures in PBEsol, corrected for its size, and set against HSE06's band edges, with the energies of the states that are stable or nearly so from a larger supercell of 117 atoms at four k-points", "program": "VASP 6.6.1 for the supercells and the alignment of the band edges, and our DFT code for the host's permittivities, gap in HSE06 and competing phases, with our own scripts for the search, the relaxations and the size correction", "known_error": "As it's run here, against 10 measured levels of interstitials (all in Si or Ge), this method was 0.08 eV off on average, or 7% of the gap (18% at worst), where guessing mid-gap is 27% off. Any that it didn't find in the gap (2) count as at its edge. That passed our mark. For impurities of all sorts it missed our pass mark in Ge, since it lacked over a fifth of the levels and it often mistook the change from one guest to another: 29 levels were 24% of the gap off on average, and mostly too high. The tests of the method as it's run here weren't blind: the calculation, and our rules for which values count, were refined after results on those cases had been seen, though nothing was fitted to them. Formation energies were checked only for 8 interstitial 3d metals in Si, and were 0.43 eV (16%) from measured ones on average, and mostly too low.", "formation_energies": "They are VASP's, all lowered by 0.01 eV, which is our DFT code's difference from it on single points at a charge of +1, each with its own elements. That is because VASP's PAW files here are lighter."}, "values": {"host_band_gap_in_HSE06_eV": 0.61, "stable_charges": [2, 1, 0], "transition_levels": [{"charges": "+2/+1", "above_valence_band_eV": 0.08, "below_conduction_band_eV": 0.53}, {"charges": "+1/0", "above_valence_band_eV": 0.59, "below_conduction_band_eV": 0.03}], "formation_energy_with_fermi_level_at_valence_band_top_eV": {"+2": 0.99, "+1": 1.07, "0": 1.66, "-1": 2.29, "-2": 3.31}, "formation_energy_with_fermi_level_in_mid_gap_eV": 1.38, "growth_for_these_energies": {"favours_the_defect": "most", "chemical_potentials_from_elements_at_0_K_eV": {"Fe": -0.3}, "in_equilibrium_with": ["solid FeTe₂ from the Materials Project"]}, "unpaired_electrons": {"+2": 4, "+1": 3, "0": 2}}, "bader_charges": {"method": "Bader's partition of r²SCAN+rVV10's density in our DFT code, on VASP's structures and spins, in units of e. They are usually much smaller than formal charges.", "by_the_cell's_charge": {"+2": {"guest": 0.68, "nearest_neighbours": [{"element": "Te", "count": 6, "mean_charge": -0.06, "in_the_perfect_crystal": 0.0}]}, "+1": {"guest": 0.56, "nearest_neighbours": [{"element": "Te", "count": 6, "mean_charge": -0.07, "in_the_perfect_crystal": 0.0}]}, "0": {"guest": 0.44, "nearest_neighbours": [{"element": "Te", "count": 5, "mean_charge": -0.1, "in_the_perfect_crystal": -0.01}]}}}, "second_code": {"method": "Our DFT code repeated the stable states in r²SCAN+rVV10 as single points on VASP's structures and spins, with its own PAW files and its own energies of the elements. It then searched each for a lower electronic state, with the spin free and the atoms held. The structures, the band edges, any change in a larger supercell and any hydrogen-like estimate are taken from the first calculation, so those aren't checked.", "levels_above_valence_band": {"(+2/+1)": {"VASP_eV": 0.08, "dft_eV": 0.09, "difference_as_percent_of_the_gap": 0.3}, "(+1/0)": {"VASP_eV": 0.59, "dft_eV": 0.62, "difference_as_percent_of_the_gap": 5.7}}, "formation_energy_from_the_elements_in_mid_gap": {"VASP_eV": 1.08, "dft_eV": 1.08, "difference_as_percent": -0.7}, "search_by_charge": {"+2": "It found no state more than 0.05 eV lower.", "+1": "It found no state more than 0.05 eV lower.", "0": "It found no state more than 0.05 eV lower."}}}, "HSE06": {"method": {"name": "HSE06 supercell at one k-point, with the atoms relaxed from where r²SCAN+rVV10 left them after a search in PBEsol, and corrected for its size, with r²SCAN+rVV10's changes of energy in a larger supercell of 117 atoms at four k-points", "program": "Our DFT code, after the semilocal runs in VASP 6.6.1, with our own scripts for the search, the relaxations and the size correction", "known_error": "As it's run here, against 9 measured levels of interstitials (all in Si or Ge), this method was 0.13 eV off on average, or 12% of the gap (28% at worst), where guessing mid-gap is 26% off. Any that it didn't find in the gap (2) count as at its edge. That missed our pass mark, since it lacked over a fifth of the levels. It gave no value for 1 more. For impurities of all sorts it missed our pass mark in Ge, since it lacked over a fifth of the levels and it often mistook the change from one guest to another: 30 levels were 24% of the gap off on average, and mostly too high. The tests of the method as it's run here weren't blind: the calculation, and our rules for which values count, were refined after results on those cases had been seen, though nothing was fitted to them."}, "values": {"host_band_gap_eV": 0.61, "stable_charges": [2, 1, 0], "further_charges_may_be_stable": true, "transition_levels": [{"charges": "+2/+1", "above_valence_band_eV": 0.28, "below_conduction_band_eV": 0.34}, {"charges": "+1/0", "above_valence_band_eV": null, "below_conduction_band_eV": null}], "capture_of_a_carrier": {"check_of_the_relaxation_energy": {"method": "r²SCAN+rVV10 in VASP, on its own structures, corrected for each cell's size", "in_the_first_supercell_at_one_k_point_eV": 0.06, "in_117_atoms_with_four_k_points_eV": 0.04}, "charge_before": 2, "captures": "electron", "zero_phonon_line_eV": 0.34, "relaxation_energy_eV": 0.2, "mean_phonon_energy_meV": 8, "huang_rhys_factor": 25.6, "classical_barrier_to_nonradiative_capture_eV": 0.02, "emission_peak_if_radiative_eV": null, "emission_width_at_300_K_eV": null}}}, "DD-RSH-CAM": {"method": {"name": "DD-RSH-CAM supercell at one k-point, with the atoms relaxed from where r²SCAN+rVV10 left them after a search in PBEsol, and also from where the other hybrid did, and corrected for its size, with r²SCAN+rVV10's changes of energy in a larger supercell of 117 atoms at four k-points", "program": "Our DFT code, after the semilocal runs in VASP 6.6.1, with our own scripts for the search, the relaxations and the size correction", "known_error": "As it's run here, against 9 measured levels of interstitials (all in Si or Ge), this method was 0.23 eV off on average, or 20% of the gap (54% at worst), and mostly too high, where guessing mid-gap is 26% off. Any that it didn't find in the gap (2) count as at its edge. That missed our pass mark, since it lacked over a fifth of the levels. It gave no value for 1 more. For impurities of all sorts it missed our pass mark in Ge, since it lacked over a fifth of the levels and it often mistook the change from one guest to another: 30 levels were 23% of the gap off on average, and mostly too high. The tests of the method as it's run here weren't blind: the calculation, and our rules for which values count, were refined after results on those cases had been seen, though nothing was fitted to them."}, "values": {"host_band_gap_eV": 0.41, "stable_charges": null, "transition_levels": [{"charges": "+2/+1", "above_valence_band_eV": null, "below_conduction_band_eV": null}, {"charges": "+1/0", "above_valence_band_eV": null, "below_conduction_band_eV": null}]}}}, "agreement": "The functionals r²SCAN+rVV10 and HSE06 agree that this defect can turn positive (a donor level), and that it is stable at a charge of +2, +1 and 0. A level counts here however deep it is, and needn't dope the crystal. Further charges may be stable in HSE06. The defect has no settled list of charges in DD-RSH-CAM. The one level that can be compared is (+2/+1): r²SCAN+rVV10 and HSE06 put it 13% and 46% of the way up their gaps, and differ by 33% of the gap. Levels that aren't settled in HSE06 and DD-RSH-CAM are left out of this comparison, and may differ more. These results aren't independent: the hybrids start from r²SCAN+rVV10's structures and spins, or from each other's, and try no other charge, and r²SCAN+rVV10 takes HSE06's band edges.", "formation_energy_from_the_elements_in_mid_gap": {"about": "The guest comes from its element at 0 K, and any atom that it replaces returns to its own, so no compound limits their chemical potentials. The Fermi level is in the middle of HSE06's gap, and each method has its own lowest charge there. The elements have r²SCAN's structures and magnetic orders in each method, but for weak moments and moves worth under 0.05 eV, and any change that r²SCAN found in a larger supercell is added in each. Unless it's noted otherwise, the r²SCAN and rev-vdW-DF2 values are VASP's, shifted by our DFT code's difference from it on single points in r²SCAN. The HSE06 value comes from the same code and supercells as its levels, with no dispersion forces. The rev-vdW-DF2 value comes from single points in VASP on r²SCAN's structures and spins, at each charge within 0.5 eV of the lowest in r²SCAN. HSE06's and rev-vdW-DF2's formation energies haven't been checked against measurements.", "r²SCAN+rVV10": {"program": "VASP, shifted towards our DFT code", "charge": 1, "energy_eV": 1.08}, "HSE06": {"no_value": "It isn't settled in this method."}, "rev-vdW-DF2": {"program": "VASP, shifted towards our DFT code", "charge": 1, "energy_eV": 1.19}, "agreement": {"on_the_sign": "they agree", "spread_eV": 0.11, "spread_as_percent_of_the_mean_size": 10}}, "explaining_quantities": {"about": "These are for the first supercell, and the charges that came out stable, except those whose energy is only an estimate. Each functional relaxes from the last one's structure, and stops once it's predicted to gain under 8 meV more (16 in r²SCAN, after its first step), so distances may be a few hundredths of an Å off its own minimum, or still the last one's. One k-point can split bonds that should be equal, by as much as 6% for a soft centre in a narrow gap, and so a splitting of that size doesn't show a real distortion. A guest's move off its site may be false too. Orbitals are Kohn–Sham ones at the supercell's one k-point, which misses the band edges, and count from that functional's own valence-band top with no correction for the cell's charge, so they aren't transition levels. The nearest atoms needn't all be bonded.", "host_band_edges_on_r²SCAN+rVV10's_structure_with_the_mean_potentials_aligned": {"r²SCAN+rVV10": {"valence_band_top_eV": 0.0, "conduction_band_bottom_eV": 0.29}, "HSE06": {"valence_band_top_eV": -0.22, "conduction_band_bottom_eV": 0.39}}, "host_static_permittivity_in_r²SCAN_principal_values": [36.9, 36.9, 52.2], "r²SCAN+rVV10": {"moments_and_shares": "within VASP's atomic spheres", "by_charge": {"+2": {"nearest_atoms_Å": {"Te": [2.59, 2.63, 2.65, 2.72, 2.81, 2.93]}, "largest_move_of_a_host_atom_Å": 0.34, "the_cell's_moment_μB": 4, "moment_on_the_guest_μB": 3.17, "highest_filled_orbital": {"eV": -0.32, "percent_on_the_guest": 4}, "lowest_empty_orbital": {"eV": -0.01, "percent_on_the_guest": 59}}, "+1": {"nearest_atoms_Å": {"Te": [2.53, 2.58, 2.64, 2.67, 2.8, 3.06]}, "largest_move_of_a_host_atom_Å": 0.38, "the_cell's_moment_μB": 3, "moment_on_the_guest_μB": 2.86, "highest_filled_orbital": {"eV": -0.22, "percent_on_the_guest": 49}, "lowest_empty_orbital": {"eV": 0.55, "percent_on_the_guest": 5}}, "0": {"nearest_atoms_Å": {"Te": [2.42, 2.52, 2.57, 2.57, 2.75]}, "largest_move_of_a_host_atom_Å": 0.62, "the_cell's_moment_μB": 2, "moment_on_the_guest_μB": 2.52, "highest_filled_orbital": {"eV": 0.0, "percent_on_the_guest": 41}, "lowest_empty_orbital": {"eV": 0.49, "percent_on_the_guest": 6}}}}, "HSE06": {"moments_and_shares": "Hirshfeld's and Voronoi's, in our DFT code", "by_charge": {"+2": {"nearest_atoms_Å": {"Te": [2.66, 2.75, 2.76, 2.78, 2.85, 3.01]}, "largest_move_of_a_host_atom_Å": 0.36, "the_cell's_moment_μB": 4, "moment_on_the_guest_μB": 3.46, "highest_filled_orbital": {"eV": -0.35, "percent_on_the_guest": 0}, "lowest_empty_orbital": {"eV": 0.82, "percent_on_the_guest": 24}}, "+1": {"nearest_atoms_Å": {"Te": [2.58, 2.59, 2.71, 2.74, 2.81, 3.13]}, "largest_move_of_a_host_atom_Å": 0.37, "the_cell's_moment_μB": 3, "moment_on_the_guest_μB": 3.07, "highest_filled_orbital": {"eV": -0.26, "percent_on_the_guest": 19}, "lowest_empty_orbital": {"eV": 0.98, "percent_on_the_guest": 3}}}}, "DD-RSH-CAM": {"moments_and_shares": "Hirshfeld's and Voronoi's, in our DFT code", "by_charge": {"+2": {"is_settled": false, "nearest_atoms_Å": {"Te": [2.74, 2.81, 2.83, 2.83, 2.88, 3.05]}, "largest_move_of_a_host_atom_Å": 0.39, "the_cell's_moment_μB": 4, "moment_on_the_guest_μB": 3.72, "highest_filled_orbital": {"eV": -0.35, "percent_on_the_guest": 0}, "lowest_empty_orbital": {"eV": 0.73, "percent_on_the_guest": 3}}}}}, "structure": {"host": {"relaxed_in": "r²SCAN+rVV10", "relaxed_by": "our DFT code", "cell": {"a": 4.472, "c": 5.946}, "sites": [["Te", "3a", 0.2642, 0, "1/3"]], "starting_structure": "a measured one from the Crystallography Open Database"}, "defect_in_r²SCAN+rVV10": {"supercell_vectors_Å": [[-13.417, 0.0, 0.0], [-6.708, -11.619, 0.0], [-6.708, 3.873, 11.891]], "the_16_nearest_atoms_from_the_guest_by_charge_Å": {"+2": [["Te", -0.27, -0.41, -2.54], ["Te", -0.24, -2.61, -0.18], ["Te", 2.25, 1.35, -0.38], ["Te", -2.44, 1.19, -0.25], ["Te", 1.49, -1.51, 1.85], ["Te", -0.67, 2.25, 1.76], ["Te", -2.95, -1.63, 1.78], ["Te", -0.32, -0.53, 3.81], ["Te", 2.04, 3.46, -2.38], ["Te", -2.41, 3.37, -2.3], ["Te", 1.67, -1.61, -4.28], ["Te", 3.88, 2.34, 1.82], ["Te", 4.32, -0.62, -2.27], ["Te", -0.69, 2.33, -4.28], ["Te", 4.24, -2.66, -0.21], ["Te", -0.19, 5.1, -0.27]], "+1": [["Te", -0.28, -0.3, -2.5], ["Te", -0.22, -2.57, -0.11], ["Te", 2.22, 1.39, -0.3], ["Te", -2.34, 1.28, -0.15], ["Te", 1.5, -1.43, 1.89], ["Te", -0.59, 2.37, 1.84], ["Te", -2.95, -1.55, 1.85], ["Te", -0.29, -0.44, 3.85], ["Te", 2.05, 3.53, -2.29], ["Te", -2.39, 3.44, -2.23], ["Te", 1.66, -1.51, -4.2], ["Te", 4.33, -0.51, -2.2], ["Te", 3.85, 2.41, 1.86], ["Te", -0.67, 2.46, -4.22], ["Te", 4.25, -2.57, -0.16], ["Te", -4.65, -0.49, -2.17]], "0": [["Te", -0.37, -0.08, -2.39], ["Te", -0.33, -2.49, 0.17], ["Te", -2.15, 1.38, 0.28], ["Te", 2.06, 1.54, 0.03], ["Te", 1.34, -1.17, 2.11], ["Te", -0.56, 2.71, 2.29], ["Te", -2.93, -1.42, 2.19], ["Te", -0.36, -0.2, 4.11], ["Te", 1.69, -1.31, -3.89], ["Te", 2.04, 3.66, -1.94], ["Te", -2.36, 3.59, -1.84], ["Te", 4.33, -0.26, -1.84], ["Te", -0.66, 2.79, -3.9], ["Te", 4.26, -2.34, 0.19], ["Te", 2.07, -4.13, -1.83], ["Te", -4.62, -0.33, -1.8]]}}}, "notes": {"on all the methods": ["Charges from +4 to −2 were calculated, in a supercell of 54 atoms whose images lie 13.4 Å apart. There, at one mean-value k-point, away from Γ, VASP relaxed 76 defect structures with PBEsol, and then, with r²SCAN+rVV10, the best at each charge that the defect held. A relaxation stops, often at its first step in the second functional, once it is predicted to gain under 4 meV more in the first or 8 meV in the second (16 after its first step), and that gain is counted. One that runs out of steps may have up to 50 meV left. The size correction (after Kumagai and Oba) uses a static permittivity of 37 to 52 by axis. Across a direct gap of only 0.37 eV that permittivity may be too large, and so the correction too small. It may also be unconverged. Of the structures in PBEsol, 40 began from random places, at charges of +2, +1, 0 and −1. Where PBEsol left other forms near the best there, the lowest few were relaxed in r²SCAN+rVV10 too. Last, three in PBEsol began from the best structure of a nearby charge. That stage, with its finds carried to nearby charges, lowered the first supercell's own state by 0.17 eV at 0 and 0.14 eV at −1. Since the first supercell's size can decide between close structures, three more of them, at charges of +2 and 0, were relaxed in r²SCAN+rVV10 in a larger one too. No clearly lower state came of that. Afterwards the best structure was relaxed again in r²SCAN+rVV10 with another net moment: 2 μB at −2. Such starting structures were picked by the spins that a hybrid or a second code had found in a first pass, by close d orbitals, or by the next charge's new spin. That gave a lower state, in the first supercell by 0.26 eV at −2 (from 0 to 2 μB).", "Only its likeliest places and some random ones were calculated, so a lower one may have been missed.", "A guest that takes a host atom's site, and leaves that atom between the others, can count as this defect too, but the search often misses such forms. The values aren't compared with those of the two as separate defects, which may cost less.", "Only the nearest neighbours are listed, so longer bonds may be left out.", "Every value leaves out spin–orbit coupling, which in r²SCAN+rVV10 narrows the host's gap by 0.18 eV (56%).", "The host was relaxed with its symmetry kept. On a coarser k-mesh that both codes took, VASP's gap with the supercell's PAW files differs from our DFT code's in HSE06 by −0.056 eV (−9.1%), and in DD-RSH-CAM by −0.037 eV (−9.0%). The conduction-band bottom is set by our DFT code's gap, so depths below it from VASP's cells would change by as much against VASP's own.", "DD-RSH-CAM's share of exact exchange comes from the electronic permittivity in r²SCAN, and wasn't made self-consistent. Fitted to the screening in the random-phase approximation on r²SCAN's bands, its inverse range is 1.17 Å⁻¹.", "Spin–orbit coupling closes the host's gap in r²SCAN, or nearly does, and may invert its bands, so that gap's change may understate how far the edges move.", "The search can still miss a lower structure. In 91 settled defects of a random sample, twelve further random starting structures at each charge that they held lowered the least energy at some Fermi level by over 0.1 eV in 11, in r²SCAN's first supercell. The median of those falls was 0.4 eV (17% of the gap), and the largest 1.9 eV. Counting unstable charges too, 27 of 424 states fell by over 0.1 eV. This record's values include no such further random structures.", "At a charge of 0 and −1, the stage with random starts replaced the search's earlier state, for a gain of under 0.5 eV. That earlier state may not have gone on to any larger supercell or hybrid, where it could be the lower. ", "To scale any error here, 0.1 eV is 16% of this crystal's gap in HSE06. The tests and other runs of ours that the methods' notes cite mostly used earlier builds of the programs."], "on r²SCAN+rVV10": ["Aligned by the mean electrostatic potential, HSE06's valence-band top lies 0.22 eV below r²SCAN+rVV10's, and its conduction-band bottom 0.10 eV above r²SCAN+rVV10's, whose gap is 0.29 eV with the supercell's settings. Unless it is said below, a deep level stays put while those edges move, so its depth changes by that edge's shift.", "With r²SCAN+rVV10, VASP also relaxed the states that are stable or nearly so in a larger supercell, of 117 atoms whose images lie 17.2 Å apart, and corrected them likewise. That changed their energies by −0.12 eV at +2, −0.01 eV at +1, +0.11 eV at 0 and +0.09 eV at −1. In that cell they and the perfect crystal were last relaxed with four k-points in place of one, which by itself changed their energies by up to 0.02 eV. The results include those changes, while the structures are the first cell's. Any other charge takes the change of the nearest one that was repeated. Counting from the valence-band top, the first cell alone gave (+1/0) at 0.47 eV. A still larger cell might move (+2/+1) and (+1/0) by up to as much again, either way.", "No negative state was found to be stable in the gap (though the crossing (0/−1) lies only 0.02 eV inside the conduction band).", "At a charge of +2, with four unpaired electrons and 87% of the atoms' spin on one Fe, it has 6 Te at 2.59 to 2.93 Å. At a charge of +1, with three unpaired electrons and 92% of the atoms' spin on one Fe, it has 6 Te at 2.53 to 3.06 Å. At a charge of 0, with two unpaired electrons and 83% of the atoms' spin on one Fe, it has 5 Te at 2.42 to 2.75 Å.", "From its element at 0 K, whatever else that would form, it costs 0.30 eV less.", "Where Fe has a partly filled d or f shell, its levels are less sure, since r²SCAN misplaces such a shell. That near the valence-band top, and at so high a charge, (+2/+1) may not lie in the gap at all, given the error of the correction for the cell's size.", "No formation energy is given at a charge of +4, where the spin that lay lowest in PBEsol had some of its charge in a band, so that the one that was kept may be an excited state.", "At a charge of −2, where it isn't stable, the last carriers may be the band's own, which only so small a cell holds near the defect. The level (+2/+1) lies inside r²SCAN's own valence band, and would leave the gap if it moved with that edge to HSE06's.", "The chemical potentials rest on energies at 0 K in r²SCAN+rVV10, by our DFT code, of the elements, the host and any competing phases, each relaxed within its symmetry and searched for lower magnetic states in small cells. Those phases were picked from lists of known and predicted crystals by earlier calculations and learned potentials' estimates, so one may have been missed. Unmeasured cells that seem to be only the host with a little of the guest weren't counted."], "on HSE06": ["Our DFT code then relaxed the perfect cell and nine of the defect's structures in HSE06, on the same lattice but without dispersion forces. The perfect cell's atoms moved by up to 0.03 Å, which gained 0.23 eV, and the defect's structures were given the same moves beforehand. The valence-band top and the gap of 0.61 eV are HSE06's by our DFT code for the crystal's own cell, whose atoms were relaxed likewise, but on a k-mesh and with its symmetry kept. That hardly changed the gap.", "At each structure's end our DFT code searched for a lower electronic state, with the net spin free. The atoms were held in that search, so it can miss a state that is lower only once they have moved. At a charge of −2 the state that counts is that search's, with two unpaired electrons, and lies 1.25 eV below the state with no net spin from which the search began, which is part of its gain on relaxing.", "With r²SCAN+rVV10, VASP also relaxed the states that are stable or nearly so in a larger supercell, of 117 atoms whose images lie 17.2 Å apart, and corrected them likewise. That changed their energies by −0.12 eV at +2, −0.01 eV at +1, +0.11 eV at 0 and +0.09 eV at −1. In that cell they and the perfect crystal were last relaxed with four k-points in place of one, which by itself changed their energies by up to 0.02 eV. HSE06 wasn't run in that cell, and its energies at those charges are given the same changes. A still larger cell might move a level by up to as much again, either way. Any other charge takes the change of the nearest one that was repeated.", "As the Fermi level rises through the gap, the defect's charge goes from +2 to +1, then 0. (+2/+1) lies 0.28 eV above the valence-band top and 0.34 eV below the conduction-band bottom. (+1/0) isn't settled: at a charge of 0, a further electron may well be held like the one before it, but this method can't show by how much. It isn't known whether the defect can turn negative.", "Counting from the valence-band top, the study from r²SCAN+rVV10's energies, in the same gap, has (+2/+1) at 0.08 eV; (+1/0) at 0.59 eV.", "At a charge of +2, with four unpaired electrons and 87% of the atoms' spin on one Fe, it has 6 Te at 2.66 to 3.01 Å. At a charge of +1, with three unpaired electrons and 90% of the atoms' spin on one Fe, it has 6 Te at 2.58 to 3.13 Å.", "In HSE06 some of the charge is in a band at a charge of +4, so that state is left out.", "The defect's own relaxation in HSE06 gained 0.26 eV at +2, 0.06 eV at +1, 0.22 eV at 0, 0.11 eV at −1 and 1.37 eV at −2.", "At a charge of +2 the defect can capture an electron from the conduction-band bottom, which frees 0.34 eV. The atoms then move, by 6.8 amu^½ Å in mass-weighted distance, and give 0.20 eV to phonons, so the emission peaks at 0.14 eV. By the forces that set off that motion, the phonons' mean energy is 8 meV, and so the Huang–Rhys factor is 26. That makes the band 0.09 eV wide at half its height in the cold, and 0.24 eV at 300 K. The two states' parabolas cross 0.02 eV up, which is the classical barrier to capture without light. Any error in HSE06's gap passes into these energies. Stiff modes rule the phonons' mean energy, so the Huang–Rhys factor is a lower bound. This isn't the light of a transition within Fe's own d or f shells, which wasn't calculated. By these energies so much of what the capture frees goes to phonons that it would hardly give light, so its peak and width are only for information. This hybrid's light, as it's calculated here, wasn't checked against measurement.", "Where Fe has a partly filled d or f shell, its levels are less sure, since its starting structures and spins come from semilocal functionals, and a hybrid too can misplace such a shell. That near the valence-band top, and at so high a charge, (+2/+1) may not lie in the gap at all, given the error of the correction for the cell's size.", "These further numbers aren't settled. By HSE06's own states, at +4, +2, +1, 0, −1 and −2, (+1/0) lies 0.16 eV inside the conduction band."], "on DD-RSH-CAM": ["Our DFT code then relaxed the perfect cell and ten of the defect's structures in DD-RSH-CAM, on the same lattice but without dispersion forces. The perfect cell's atoms moved by up to 0.01 Å, which gained 0.02 eV, and the defect's structures were given the same moves beforehand. The valence-band top and the gap of 0.41 eV are DD-RSH-CAM's by our DFT code for the crystal's own cell, whose atoms were relaxed likewise, but on a k-mesh and with its symmetry kept. That hardly changed the gap. DD-RSH-CAM's share of exact exchange falls from 100% at short range to 3% at long range, which is the inverse of the crystal's electronic permittivity, and is half way between at 0.4 Å.", "At each structure's end our DFT code searched for a lower electronic state, with the net spin free. The atoms were held in that search, so it can miss a state that is lower only once they have moved. For the states that count it found none more than 0.03 eV lower.", "At a charge of −1 the defect was also relaxed from the structure and spin that it has in HSE06, which gave no clearly lower state that it holds tightly.", "With r²SCAN+rVV10, VASP also relaxed the states that are stable or nearly so in a larger supercell, of 117 atoms whose images lie 17.2 Å apart, and corrected them likewise. That changed their energies by −0.12 eV at +2, −0.01 eV at +1, +0.11 eV at 0 and +0.09 eV at −1. In that cell they and the perfect crystal were last relaxed with four k-points in place of one, which by itself changed their energies by up to 0.02 eV. DD-RSH-CAM wasn't run in that cell, and its energies at those charges are given the same changes. A still larger cell might move a level by up to as much again, either way. Any other charge takes the change of the nearest one that was repeated.", "As the Fermi level rises through the gap, the defect's charge seems to go from +2 to +1, then 0. (+2/+1) isn't settled: at a charge of +1, a further electron may well be held like the one before it, but this method can't show by how much. (+1/0) isn't settled: at a charge of +1, a further electron may well be held like the one before it, but this method can't show by how much. It isn't known whether the defect can turn negative.", "Counting from the valence-band top, the study from r²SCAN+rVV10's energies, in HSE06's gap of 0.6 eV, has (+2/+1) at 0.08 eV; (+1/0) at 0.59 eV. That puts (+2/+1) 0.53 eV and (+1/0) 0.03 eV below HSE06's conduction-band bottom.", "At a charge of +2, with four unpaired electrons and 93% of the atoms' spin on one Fe, it has 6 Te at 2.74 to 3.05 Å.", "In DD-RSH-CAM some of the charge is in a band at a charge of +4, so that state is left out.", "The defect's own relaxation in DD-RSH-CAM gained 0.46 eV at +2, 0.30 eV at +1, 0.40 eV at 0, 0.63 eV at −1 and 0.75 eV at −2.", "Where Fe has a partly filled d or f shell, its levels are less sure, since its starting structures and spins come from semilocal functionals, and a hybrid too can misplace such a shell.", "These further numbers aren't settled. By DD-RSH-CAM's own states, at +4, +2, +1, 0, −1 and −2, (+2/+1) lies 0.06 eV inside the conduction band, and (+1/0) lies 0.09 eV inside the conduction band."]}, "run_times": ["HSE06 single point, with a search for lower states, in our DFT code, 2 runs (54 to 55 atoms): 979 to 3,985 s each on 8 vCPUs (Intel Xeon).", "HSE06 relaxation, with a search for lower states, in our DFT code, 11 runs (54 to 55 atoms): 431 to 12,764 s each on 8 vCPUs (AMD EPYC, Intel Xeon).", "HSE06 band edges of the host in our DFT code, 2 runs (3 atoms): 19 to 44 s each on 16 vCPUs (Intel Xeon).", "HSE06 relaxation of the host's own cell in our DFT code (3 atoms): 12 s on 8 vCPUs (AMD EPYC).", "DD-RSH-CAM single point, with a search for lower states, in our DFT code (54 atoms): 1,734 s on 8 vCPUs (Intel Xeon).", "DD-RSH-CAM relaxation, with a search for lower states, in our DFT code, 12 runs (54 to 55 atoms): 653 to 26,936 s each on 8 vCPUs (AMD EPYC, Intel Xeon).", "DD-RSH-CAM band edges of the host in our DFT code, 2 runs (3 atoms): 25 to 113 s each on 16 vCPUs (Intel Xeon).", "DD-RSH-CAM relaxation of the host's own cell in our DFT code (3 atoms): 31 s on 8 vCPUs (Intel Xeon).", "HSE06 single point of a reference in our DFT code (1 atoms): 43 s on 8 vCPUs (AMD EPYC).", "r²SCAN+rVV10 single point, with a search for lower states, in our DFT code, 4 runs (54 to 55 atoms): 170 to 767 s each on 8 vCPUs (Intel Xeon).", "r²SCAN+rVV10 single point of a reference in our DFT code (1 atoms): 4 s on 8 vCPUs (AMD EPYC)."]}